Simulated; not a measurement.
{"formula": "Cu2ZnMnS4", "space_group": "I-42m", "property": "relaxed structure and formation energy", "method": {"name": "r²SCAN", "program": "dft", "known_error": "On magnetic metals in our tests, it missed measured formation enthalpies by 0.08 eV per atom and volumes by 2% on average. Its competing phases and elements may have used any of our builds. Put on one zero, their energies agreed within 0.13 meV per atom in nine of ten, but about one magnetic run in fifty ended in another state."}, "notes": ["A learned potential took the relaxation's first steps, and DFT finished it. No distortion of lower symmetry was looked for, except any that an order of spins or orbitals brings, so the crystal may be unstable against one.", "The hull is built from a list of measured and predicted phases of these elements, in the same method. Most of those were relaxed by a learned potential and then loosely by DFT, which in a few left the potential's cell as it was.", "In our tests the cohesive energies of 22 transition metals missed by 0.4 eV per atom on average, and a compound carries its elements' errors in proportion.", "The states at the Fermi level are averaged over about 0.1 eV.", "Our list of phases has no other structure of this formula, so none was compared.", "Without a U, r²SCAN can turn an insulating sulfide or selenide with moments into a metal, as r²SCAN did GaV₄S₈ in our tests, though most such metals had no gap in HSE06 either.", "r²SCAN can give a metal moments that are too large, or that the real one lacks, and can choose the wrong order."], "caution": "Some of these results are doubtful; see the notes after them.", "structure": {"cell": {"a": 5.303, "c": 10.574}, "sites": [["Cu", "4d", 0, 0.5, 0.25], ["Zn", "2a", 0, 0, 0], ["Mn", "2b", 0, 0, 0.5], ["S", "8i", 0.2482, 0.2482, 0.3712]], "relaxed_in": "r²SCAN", "before_relaxation": {"source": "a calculated one from the Alexandria database", "space_group": "I-42m", "cell": {"a": 5.32, "c": 10.564}, "sites": [["Cu", "4d", 0, 0.5, 0.25], ["Zn", "2a", 0, 0, 0], ["Mn", "2b", 0, 0, 0.5], ["S", "8i", 0.2423, 0.2423, 0.3729]]}}, "values": {"formation_energy_eV_per_atom": -0.641, "energy_above_hull_meV_per_atom": 33, "cohesive_energy_eV_per_atom": 3.68, "band_gap_eV": 0.0, "states_at_fermi_level_per_eV_per_atom": 0.34, "unenhanced_sommerfeld_coefficient_mJ_per_K2_per_mol_of_atoms": 0.81, "density_g_per_cm3": 4.2, "volume_Å3_per_atom": 18.58, "magnetic_order": "ferrimagnetic", "kind_of_order_is_decided_in_this_method": true, "net_moment_μB_per_formula_unit": 3.0, "dimensions_of_bonding": 3, "is_polar": false, "nearest_neighbours_Å": {"Cu–S": 2.27, "Mn–S": 2.31, "Zn–S": 2.33}, "neighbours": {"Cu": "4 S at 2.27 Å [CuS₄ tetrahedron]", "Zn": "4 S at 2.33 Å [ZnS₄ tetrahedron]", "Mn": "4 S at 2.31 Å [MnS₄ tetrahedron]", "S": "2 Cu at 2.27 Å, 1 Mn at 2.31 Å and 1 Zn at 2.33 Å"}, "shortest_distances_of_other_pairs_Å": {"Cu–Zn": 3.74, "Cu–Mn": 3.74, "Cu–Cu": 3.75, "Zn–Mn": 3.75}, "lowest_mixture_of_other_formulas": [{"formula": "CuMn2S4", "space_group": "Fd-3m", "share_of_atoms": 0.438, "formation_energy_eV_per_atom": -0.788, "structure_is_by_analogy": true}, {"formula": "Cu3S2", "space_group": "P-42_1m", "share_of_atoms": 0.312, "formation_energy_eV_per_atom": -0.267, "structure_is_by_analogy": true}, {"formula": "ZnS", "space_group": "F-43m", "share_of_atoms": 0.25, "formation_energy_eV_per_atom": -0.982, "structure_is_from": "the Materials Project"}], "energy_above_that_mixture_meV_per_atom": 33}, "notes_on_the_results": {"notes": ["Through its 4 S, Cu shares corners with 4 Cu (Cu–S–Cu 111°), 4 Zn and 4 Mn. Through its 4 S, Zn shares corners with 8 Cu and 4 Mn. Through its 4 S, Mn shares corners with 8 Cu and 4 Zn.", "The formation energy is relative to fcc Cu, hcp Zn, antiferromagnetic δ-Mn (lower in r²SCAN than its usual form) and orthorhombic S₈.", "The Mn ions lie on a symmetry axis and, by a rough count from the net moment, may have their d level partly filled. Uniform strains that split it led to no clearly lower state, but no run started from a Jahn–Teller distortion that alternates from ion to ion. So r²SCAN could have missed a gap that needs such a distortion, or an order of the orbitals or charges."]}, "run_times": {"relaxation_and_ground_state": ["The learned potential PET-OMat, first guess at the structure, which DFT may not use (8 atoms): 8 s on 4 vCPUs (Intel Xeon).", "r²SCAN single point, 9 runs (spin-polarised): from 9 s (8 atoms, 75 k-points, light settings) to 38 s (8 atoms, 600 k-points) on 4 vCPUs (AMD EPYC), summing to 2.7 min.", "r²SCAN single point, 4 runs (spin-polarised): from 15 s (16 atoms, 128 k-points, light settings) to 75 s (32 atoms, 128 k-points, light settings) on 16 vCPUs (AMD EPYC), summing to 2.3 min.", "r²SCAN relaxation, 4 runs (spin-polarised): from 15 s (8 atoms, 245 k-points, 5 steps) to 51 s (16 atoms, 128 k-points, 5 steps) on 16 vCPUs (AMD EPYC), summing to 2.0 min.", "r²SCAN single point with band energies (8 atoms, 600 k-points, bands at 153 k-points, spin-polarised): 29 s on 16 vCPUs (AMD EPYC).", "r²SCAN single point with band energies (8 atoms, 600 k-points, bands at 10 k-points, spin-polarised): 42 s on 4 vCPUs (AMD EPYC).", "Together these used 91 vCPU-minutes."]}}